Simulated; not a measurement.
{"formula": "TiCuZnSn", "space_group": "Pmmm", "property": "Bader charges", "method": {"name": "r²SCAN, with Bader's analysis of the density", "program": "our DFT code", "known_error": "In our tests on over 100 crystals, our DFT code's and VASP's mean charges of an element differed by 0.01 e in the median, and by about 0.3 e at most, in perchlorates, where our DFT code's match a calculation with all the electrons."}, "notes": ["A Bader charge is not an oxidation state: in a salt it's usually smaller, and in an alloy it also counts how the atoms share the space.", "Our own script averages the atoms' charges, and gives any maximum of the density on a bond between two like atoms of a non-metal or metalloid to those atoms.", "Electrons between the atoms, as in an electride, count as an atom's unless the density has a maximum there.", "The values leave out spin–orbit coupling."], "values": {"mean_charges_e": {"Ti": 1.22, "Cu": -0.47, "Zn": -0.25, "Sn": -0.5}, "mean_basin_volumes_Å3": {"Ti": 11.2, "Cu": 15.3, "Zn": 15.4, "Sn": 21.6}}, "structure": {"cell": {"a": 3.905, "b": 4.011, "c": 4.057}, "sites": [["Ti", "1a", 0, 0, 0], ["Cu", "1g", 0, 0.5, 0.5], ["Zn", "1d", 0.5, 0, 0.5], ["Sn", "1f", 0.5, 0.5, 0]], "relaxed_in": "r²SCAN", "starting_structure": "a calculated one from the Alexandria database"}, "ground_state": {"method": "r²SCAN", "program": "our DFT code", "energy_above_hull_meV_per_atom": 45, "magnetic_order": "none"}, "run_times": {"this_property": ["Our DFT code, r²SCAN single point with Bader charges (4 atoms, 3,380 k-points): 29 s on 4 vCPUs (AMD EPYC)."]}}